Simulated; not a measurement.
{"formula": "SrRuP", "space_group": "P4/nmm", "property": "Mössbauer parameters", "of": {"nucleus": "99Ru"}, "method": {"name": "r²SCAN+rVV10", "program": "dft", "known_error": "In our tests its isomer shifts missed 11 measured ones by 0.06 mm/s on average, of a range of 1.9."}, "notes": ["The parameters are for atoms at rest. Velocities are for the γ ray of 89.4 keV. The coupling is eQVzz, for the excited level's tabulated quadrupole moment Q of +231 mb (Stone, IAEA, INDC(NDS)-0833, 2021).", "The isomer shift is against Ru metal, from the density at the nucleus by a straight line that is fitted to the measured shifts of 11 sites. Four of those are complex ions, which we calculated in salts of our own choice. We haven't compared this nucleus's calculated couplings with measured ones."], "values": {"sites": {"Ru": {"isomer_shift_mm_per_s": -0.38, "quadrupole_coupling_mm_per_s": 0.38, "Vzz_1e21_V_per_m2": 4.95, "asymmetry": 0, "Vzz_axis": "along c"}}}, "structure": {"origin_choice": 2, "cell": {"a": 4.008, "c": 8.976}, "sites": [["Sr", "2c", 0.25, 0.25, 0.298], ["Ru", "2a", 0.75, 0.25, 0], ["P", "2c", 0.25, 0.25, 0.8686]], "relaxed_in": "r²SCAN+rVV10", "starting_structure": "a calculated one, made by putting other elements into a structure from the Materials Project or the Crystallography Open Database and relaxing it with the learned potential PET-OMat"}, "ground_state": {"method": "r²SCAN+rVV10", "program": "dft", "energy_above_hull_meV_per_atom": 25, "magnetic_order": "none"}, "notes_on_the_results": {"notes": ["By Löwdin's projections, Ru's d orbitals hold 7.52 electrons, and dxy + dx²−y² − (dxz + dyz)/2 − dz² is −0.23, with z along the axis of Vzz. These counts move charge from anions to cations, so they compare only between sites with like neighbours, and to about 0.03 electron. A positive imbalance makes Vzz more positive, but uneven p orbitals, which aren't counted, often outweigh it."]}, "run_times": {"this_property": ["r²SCAN+rVV10 single point with electric field gradients (6 atoms, 2,700 k-points): 9 s on 16 vCPUs (AMD EPYC).", "r²SCAN+rVV10 single point with electric field gradients (6 atoms, 1,210 k-points): 19 s on 4 vCPUs (AMD EPYC).", "r²SCAN+rVV10 single point (6 atoms, 576 k-points): 14 s on 4 vCPUs (AMD EPYC).", "Together these used 4.6 vCPU-minutes."]}}